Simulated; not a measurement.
{"series": "SiH* → H* + Si*, on the clean faces of conductors", "what_changes": "the face", "about": "These values are gathered from the members' own records, and the series may have further members that aren't given here. A pair of members is compared in the methods that have both. The methods disagree on it if two put it in opposite orders, each by more than any stated margin, and it's otherwise too close to tell if one is within that margin. Signs are counted likewise. A percentage is null where the mean size is within the margin. Agreement between methods doesn't show that they're right.", "quantities": [{"quantity": "the reaction's energy, in eV", "methods_and_checks": ["Plane-wave PAW DFT. rev-vdW-DF2 made the structures and vibrations, from starts that learned potentials proposed, and r²SCAN+rVV10, optB88-vdW and RPBE are single points on those structures. optB88-vdW is close kin to rev-vdW-DF2, so their agreement shows little, and RPBE has no dispersion, so it binds large fragments too weakly. A star marks what is adsorbed. Each fragment is alone in its cell on a clean face, where a film that grows is crowded and rough. Energies are electronic, with no zero-point energy unless they say so. Against 9 binding energies of H, O and small molecules on Ru, Rh and Ir, derived from measurements, the mean absolute error was 0.33 eV (29% of the mean size) in rev-vdW-DF2, 0.49 (43%) in r²SCAN+rVV10, 0.33 (29%) in optB88-vdW and 0.29 (25%) in RPBE. In rev-vdW-DF2, all of them were too strong. RPBE's error is mostly that of NH₃ and two alkanes, which it binds too weakly or not at all. In rev-vdW-DF2, 7 differences between them of over 0.2 eV (0.61 on average) were 25% off, and 100% had the right sign. So rev-vdW-DF2 missed our pass mark (0.2 eV and 25%, with differences under 50% off and 85% right in sign). Trends between faces are barely tested. No measured case had a halogen, a precursor or a large ligand, or was on Mo or a compound."], "members": [{"member": "C49-TiSi₂(021)", "rev-vdW-DF2": 0.02, "r²SCAN+rVV10": -0.03, "optB88-vdW": -0.03, "RPBE": 0.08}, {"member": "C54-TiSi₂(111)", "note": "Si* moves an atom of the slab by 0.77 Å, so it doesn't simply lie on the face as that was cut.", "rev-vdW-DF2": -0.05, "r²SCAN+rVV10": -0.13, "optB88-vdW": -0.1, "RPBE": -0.07}, {"member": "C54-TiSi₂(131)", "rev-vdW-DF2": -0.06, "r²SCAN+rVV10": -0.04, "optB88-vdW": -0.04, "RPBE": -0.04}, {"member": "Co(0001)", "rev-vdW-DF2": -0.16, "r²SCAN+rVV10": -0.1, "optB88-vdW": -0.11, "RPBE": 0.01}, {"member": "CoSi(100)", "rev-vdW-DF2": -0.04, "r²SCAN+rVV10": -0.05, "optB88-vdW": -0.04, "RPBE": -0.05}, {"member": "CoSi₂(110)", "rev-vdW-DF2": 0.36, "r²SCAN+rVV10": 0.41, "RPBE": 0.41}, {"member": "CoSi₂(111)", "rev-vdW-DF2": 0.07, "r²SCAN+rVV10": 0.19, "optB88-vdW": 0.07, "RPBE": 0.15}, {"member": "CsCl-type RuSi(110)", "rev-vdW-DF2": 0.17, "r²SCAN+rVV10": 0.28, "optB88-vdW": 0.19, "RPBE": 0.26}, {"member": "Cu(111)", "rev-vdW-DF2": 0.19, "r²SCAN+rVV10": 0.19, "optB88-vdW": 0.23, "RPBE": 0.3}, {"member": "HfSi(210)", "rev-vdW-DF2": -0.11, "r²SCAN+rVV10": -0.16, "optB88-vdW": -0.02, "RPBE": -0.07}, {"member": "Ir(100)", "rev-vdW-DF2": -0.14, "r²SCAN+rVV10": -0.15, "optB88-vdW": -0.09, "RPBE": -0.04}, {"member": "Ir(111)", "rev-vdW-DF2": 0.0, "r²SCAN+rVV10": 0.02, "optB88-vdW": 0.03, "RPBE": 0.11}, {"member": "Ir(211)", "rev-vdW-DF2": -0.36, "r²SCAN+rVV10": -0.36, "optB88-vdW": -0.31, "RPBE": -0.31}, {"member": "IrSi(011)", "rev-vdW-DF2": -0.13, "r²SCAN+rVV10": -0.16, "optB88-vdW": -0.06, "RPBE": -0.03}, {"member": "MnP-type RhSi(011)", "rev-vdW-DF2": -0.23, "r²SCAN+rVV10": -0.21, "optB88-vdW": -0.28, "RPBE": -0.21}, {"member": "Mo(110)", "rev-vdW-DF2": -0.37, "r²SCAN+rVV10": -0.38, "optB88-vdW": -0.34}, {"member": "Mo(111)", "rev-vdW-DF2": -0.44, "r²SCAN+rVV10": -0.5, "optB88-vdW": -0.44, "RPBE": -0.44}, {"member": "Mo(321)", "rev-vdW-DF2": -0.68, "r²SCAN+rVV10": -0.74, "optB88-vdW": -0.7, "RPBE": -0.71}, {"member": "Mo₃Si(110)", "rev-vdW-DF2": 0.02, "r²SCAN+rVV10": 0.04, "optB88-vdW": 0.14, "RPBE": 0.16}, {"member": "Mo₅Si₃(110)", "rev-vdW-DF2": 0.0, "r²SCAN+rVV10": 0.0, "optB88-vdW": 0.08, "RPBE": -0.04}, {"member": "NbSi₂(10-12)", "rev-vdW-DF2": 0.01, "r²SCAN+rVV10": 0.0, "optB88-vdW": -0.05, "RPBE": 0.01}, {"member": "Ni(111)", "rev-vdW-DF2": -0.17, "r²SCAN+rVV10": -0.13, "optB88-vdW": -0.14, "RPBE": -0.06}, {"member": "NiSi(010)", "rev-vdW-DF2": -0.1, "r²SCAN+rVV10": -0.2, "optB88-vdW": -0.05, "RPBE": -0.04}, {"member": "NiSi(111)", "rev-vdW-DF2": -0.28, "r²SCAN+rVV10": -0.32, "RPBE": -0.26}, {"member": "NiSi₂(111)", "rev-vdW-DF2": -0.28, "r²SCAN+rVV10": -0.3, "optB88-vdW": -0.32, "RPBE": -0.33}, {"member": "Pt(111)", "rev-vdW-DF2": -0.02, "r²SCAN+rVV10": 0.02, "optB88-vdW": 0.04, "RPBE": 0.08}, {"member": "PtSi(011)", "rev-vdW-DF2": -0.32, "r²SCAN+rVV10": -0.53, "optB88-vdW": -0.29, "RPBE": -0.44}, {"member": "Rh(100)", "rev-vdW-DF2": -0.24, "optB88-vdW": -0.19, "RPBE": -0.12}, {"member": "Rh(111)", "rev-vdW-DF2": -0.16, "r²SCAN+rVV10": -0.17, "optB88-vdW": -0.1, "RPBE": -0.03}, {"member": "Rh(211)", "rev-vdW-DF2": -0.36, "r²SCAN+rVV10": -0.36, "optB88-vdW": -0.33, "RPBE": -0.31}, {"member": "Ru(0001)", "rev-vdW-DF2": -0.24, "r²SCAN+rVV10": -0.25, "optB88-vdW": -0.18, "RPBE": -0.11}, {"member": "Ru(10-11)", "rev-vdW-DF2": -0.35, "r²SCAN+rVV10": -0.42, "RPBE": -0.23}, {"member": "Ru(10-15)", "rev-vdW-DF2": -0.42, "r²SCAN+rVV10": -0.44, "optB88-vdW": -0.43, "RPBE": -0.41}, {"member": "ScSi(010)", "rev-vdW-DF2": -0.17, "r²SCAN+rVV10": -0.24, "optB88-vdW": -0.21, "RPBE": -0.25}, {"member": "TaSi₂(10-12)", "rev-vdW-DF2": 0.02, "r²SCAN+rVV10": 0.01, "optB88-vdW": -0.04, "RPBE": 0.03}, {"member": "TiSi(210)", "rev-vdW-DF2": -0.08, "r²SCAN+rVV10": -0.12, "optB88-vdW": -0.01, "RPBE": -0.06}, {"member": "Ti₅Si₃(0001)", "note": "SiH* has no spin in r²SCAN+rVV10, which would make the slab a stronger magnet. Its energy includes rev-vdW-DF2's change with spin less the clean slab's, of -0.01 eV. SiH* had the program's warning on its electronic state: unconfirmed state. H* has no spin in r²SCAN+rVV10, which would make the slab a stronger magnet. Its energy includes rev-vdW-DF2's change with spin less the clean slab's, of -0.03 eV. H* had the program's warning on its electronic state: changed order, unconfirmed state. Si* has no spin in r²SCAN+rVV10, which would make the slab a stronger magnet. Its energy includes rev-vdW-DF2's change with spin less the clean slab's, of -0.01 eV. Si* had the program's warning on its electronic state: unconfirmed state.", "rev-vdW-DF2": -0.9, "r²SCAN+rVV10": -0.99, "optB88-vdW": -0.88, "RPBE": -0.83}, {"member": "W(110)", "rev-vdW-DF2": -0.34, "r²SCAN+rVV10": -0.41, "optB88-vdW": -0.3}, {"member": "ZrSi₂(021)", "rev-vdW-DF2": -0.23, "r²SCAN+rVV10": -0.21, "optB88-vdW": -0.22, "RPBE": -0.18}, {"member": "hexagonal MoSi₂(10-11)", "rev-vdW-DF2": -0.17, "optB88-vdW": -0.17, "RPBE": -0.13}, {"member": "tetragonal MoSi₂(110)", "rev-vdW-DF2": -0.04, "r²SCAN+rVV10": 0.05, "optB88-vdW": -0.04, "RPBE": 0.06}, {"member": "tetragonal MoSi₂(112)", "note": "SiH* moves distant atoms of the slab by up to 0.42 Å, so its energy may include a change of the face itself.", "rev-vdW-DF2": -0.4, "r²SCAN+rVV10": -0.34, "optB88-vdW": -0.42, "RPBE": -0.44}, {"member": "tetragonal WSi₂(112)", "rev-vdW-DF2": -0.42, "r²SCAN+rVV10": -0.38, "optB88-vdW": -0.35, "RPBE": -0.48}, {"member": "δ-Ni₂Si(100)", "note": "Si* moves an atom of the slab by 0.76 Å, so it doesn't simply lie on the face as that was cut.", "rev-vdW-DF2": -0.02, "r²SCAN+rVV10": 0.17, "optB88-vdW": 0.01, "RPBE": -0.05}]}, {"quantity": "the barrier, as the rise from the reactants to the highest of them, the top and the products, in eV", "methods_and_checks": ["Plane-wave PAW DFT. rev-vdW-DF2 made the structures and vibrations, from starts that learned potentials proposed, and r²SCAN+rVV10, optB88-vdW and RPBE are single points on those structures. optB88-vdW is close kin to rev-vdW-DF2, so their agreement shows little, and RPBE has no dispersion, so it binds large fragments too weakly. A star marks what is adsorbed. Each fragment is alone in its cell on a clean face, where a film that grows is crowded and rough. Energies are electronic, with no zero-point energy unless they say so. Against 15 barriers of small molecules on Ru, Rh, Ir and NiAl, derived from measurements (three are those of functionals that match molecular beams, one of them RPBE), the mean absolute error was 0.41 eV (46% of the mean size) in rev-vdW-DF2, 0.50 (55%) in r²SCAN+rVV10, 0.35 (39%) in optB88-vdW and 0.16 (18%) in RPBE. On average rev-vdW-DF2 put the 7 from the gas 0.56 eV (77%) too low, the 5 splittings on the surface 0.29 eV (31%) too low and the 3 recombinations 0.28 eV (22%) too high. In rev-vdW-DF2, 29 differences between them of over 0.2 eV (0.87 on average) were 58% off, and 86% had the right sign. So rev-vdW-DF2 missed our pass mark (0.2 eV and 25%, with differences under 50% off and 85% right in sign). RPBE met it. Trends between faces are barely tested. No measured case had a halogen, a precursor or a large ligand, or was on Mo or a silicide."], "members": [{"member": "C49-TiSi₂(021)", "rev-vdW-DF2": 0.42, "r²SCAN+rVV10": 0.46, "optB88-vdW": 0.39, "RPBE": 0.49}, {"member": "C54-TiSi₂(111)", "note": "Si* moves an atom of the slab by 0.77 Å, so it doesn't simply lie on the face as that was cut.", "rev-vdW-DF2": 0.4, "r²SCAN+rVV10": 0.41, "optB88-vdW": 0.38, "RPBE": 0.37}, {"member": "C54-TiSi₂(131)", "rev-vdW-DF2": 0.19, "r²SCAN+rVV10": 0.22, "optB88-vdW": 0.22, "RPBE": 0.19}, {"member": "Co(0001)", "note": "The saddle's mode hardly changes the reacting Si–H distance, so it's mainly another motion, such as a turn, a slide or an approach to the slab.", "r²SCAN+rVV10": 0.5, "RPBE": 0.55}, {"member": "CoSi(100)", "rev-vdW-DF2": 0.01, "r²SCAN+rVV10": 0.0, "optB88-vdW": 0.03, "RPBE": 0.02}, {"member": "CoSi₂(110)", "rev-vdW-DF2": 0.63, "r²SCAN+rVV10": 0.77, "optB88-vdW": 0.56, "RPBE": 0.68}, {"member": "CoSi₂(111)", "rev-vdW-DF2": 0.89, "r²SCAN+rVV10": 1.2, "optB88-vdW": 0.84, "RPBE": 0.96}, {"member": "CsCl-type RuSi(110)", "rev-vdW-DF2": 0.42, "r²SCAN+rVV10": 0.58, "optB88-vdW": 0.46}, {"member": "Cu(111)", "rev-vdW-DF2": 0.45, "r²SCAN+rVV10": 0.49, "optB88-vdW": 0.49, "RPBE": 0.55}, {"member": "HfSi(210)", "rev-vdW-DF2": 0.29, "r²SCAN+rVV10": 0.29, "optB88-vdW": 0.39, "RPBE": 0.35}, {"member": "Ir(100)", "rev-vdW-DF2": 0.8, "r²SCAN+rVV10": 0.86, "optB88-vdW": 0.82, "RPBE": 0.85}, {"member": "Ir(111)", "note": "The saddle's mode hardly changes the reacting Si–H distance, so it's mainly another motion, such as a turn, a slide or an approach to the slab.", "rev-vdW-DF2": 0.69, "r²SCAN+rVV10": 0.75, "optB88-vdW": 0.71, "RPBE": 0.75}, {"member": "Ir(211)", "rev-vdW-DF2": 0.26, "r²SCAN+rVV10": 0.29, "optB88-vdW": 0.29, "RPBE": 0.3}, {"member": "IrSi(011)", "note": "On the lowest proposed path DFT found no saddle, and its start relaxed straight to the products. ", "r²SCAN+rVV10": 0.41, "optB88-vdW": 0.32, "RPBE": 0.41}, {"member": "MnP-type RhSi(011)", "rev-vdW-DF2": 0.35, "r²SCAN+rVV10": 0.38, "optB88-vdW": 0.38, "RPBE": 0.4}, {"member": "Mo(110)", "rev-vdW-DF2": 0.33, "r²SCAN+rVV10": 0.41, "optB88-vdW": 0.35, "RPBE": 0.41}, {"member": "Mo(111)", "rev-vdW-DF2": 0.15, "r²SCAN+rVV10": 0.15, "optB88-vdW": 0.16, "RPBE": 0.16}, {"member": "Mo(321)", "rev-vdW-DF2": 0.03, "r²SCAN+rVV10": 0.04, "optB88-vdW": 0.03, "RPBE": 0.03}, {"member": "Mo₃Si(110)", "rev-vdW-DF2": 0.29, "r²SCAN+rVV10": 0.39, "optB88-vdW": 0.35, "RPBE": 0.37}, {"member": "Mo₅Si₃(110)", "rev-vdW-DF2": 0.35, "r²SCAN+rVV10": 0.4, "optB88-vdW": 0.36, "RPBE": 0.26}, {"member": "NbSi₂(10-12)", "rev-vdW-DF2": 0.75, "r²SCAN+rVV10": 0.91, "optB88-vdW": 0.79, "RPBE": 0.77}, {"member": "Ni(111)", "note": "The saddle's mode hardly changes the reacting Si–H distance, so it's mainly another motion, such as a turn, a slide or an approach to the slab.", "rev-vdW-DF2": 0.58, "r²SCAN+rVV10": 0.59, "optB88-vdW": 0.59, "RPBE": 0.62}, {"member": "NiSi(010)", "rev-vdW-DF2": 0.12, "r²SCAN+rVV10": 0.1, "optB88-vdW": 0.16, "RPBE": 0.22}, {"member": "NiSi(111)", "rev-vdW-DF2": 0.56, "r²SCAN+rVV10": 0.56, "optB88-vdW": 0.62, "RPBE": 0.6}, {"member": "NiSi₂(111)", "note": "On the lowest proposed path DFT found no saddle, and its products relaxed straight back to the reactants. The path may rise further, so the barrier is a lower bound for it.", "rev-vdW-DF2": 0.14, "r²SCAN+rVV10": 0.19, "optB88-vdW": 0.14, "RPBE": 0.14}, {"member": "Pt(111)", "rev-vdW-DF2": 0.78, "r²SCAN+rVV10": 0.86, "optB88-vdW": 0.8, "RPBE": 0.83}, {"member": "PtSi(011)", "rev-vdW-DF2": 0.44, "r²SCAN+rVV10": 0.49, "optB88-vdW": 0.46, "RPBE": 0.46}, {"member": "Rh(100)", "note": "The saddle's mode hardly changes the reacting Si–H distance, so it's mainly another motion, such as a turn, a slide or an approach to the slab.", "rev-vdW-DF2": 0.55, "r²SCAN+rVV10": 0.56, "optB88-vdW": 0.57, "RPBE": 0.6}, {"member": "Rh(111)", "note": "The saddle's mode hardly changes the reacting Si–H distance, so it's mainly another motion, such as a turn, a slide or an approach to the slab.", "rev-vdW-DF2": 0.56, "r²SCAN+rVV10": 0.59, "optB88-vdW": 0.58, "RPBE": 0.62}, {"member": "Rh(211)", "rev-vdW-DF2": 0.01, "r²SCAN+rVV10": 0.01, "optB88-vdW": 0.04, "RPBE": 0.03}, {"member": "Ru(0001)", "rev-vdW-DF2": 0.1, "r²SCAN+rVV10": 0.11, "optB88-vdW": 0.14, "RPBE": 0.19}, {"member": "Ru(10-11)", "note": "The saddle's mode hardly changes the reacting Si–H distance, so it's mainly another motion, such as a turn, a slide or an approach to the slab.", "r²SCAN+rVV10": 0.5, "optB88-vdW": 0.54, "RPBE": 0.57}, {"member": "Ru(10-15)", "rev-vdW-DF2": 0.02, "r²SCAN+rVV10": 0.02, "optB88-vdW": 0.02, "RPBE": 0.02}, {"member": "ScSi(010)", "rev-vdW-DF2": 0.4, "r²SCAN+rVV10": 0.42, "optB88-vdW": 0.41, "RPBE": 0.41}, {"member": "TaSi₂(10-12)", "rev-vdW-DF2": 0.59, "r²SCAN+rVV10": 0.6, "optB88-vdW": 0.54, "RPBE": 0.56}, {"member": "TiSi(210)", "rev-vdW-DF2": 0.28, "r²SCAN+rVV10": 0.32, "optB88-vdW": 0.36, "RPBE": 0.32}, {"member": "Ti₅Si₃(0001)", "note": "SiH* has no spin in r²SCAN+rVV10, which would make the slab a stronger magnet. Its energy includes rev-vdW-DF2's change with spin less the clean slab's, of -0.01 eV. SiH* had the program's warning on its electronic state: unconfirmed state. H* has no spin in r²SCAN+rVV10, which would make the slab a stronger magnet. Its energy includes rev-vdW-DF2's change with spin less the clean slab's, of -0.03 eV. H* had the program's warning on its electronic state: changed order, unconfirmed state. Si* has no spin in r²SCAN+rVV10, which would make the slab a stronger magnet. Its energy includes rev-vdW-DF2's change with spin less the clean slab's, of -0.01 eV. Si* had the program's warning on its electronic state: unconfirmed state. The top has no spin in r²SCAN+rVV10, which would make the slab a stronger magnet. Its energy includes rev-vdW-DF2's change with spin less the clean slab's, of -0.02 eV. The top had the program's warning on its electronic state: unconfirmed state. ", "rev-vdW-DF2": 0.25, "r²SCAN+rVV10": 0.23, "RPBE": 0.26}, {"member": "W(110)", "note": "The saddle's mode hardly changes the reacting Si–H distance, so it's mainly another motion, such as a turn, a slide or an approach to the slab.", "rev-vdW-DF2": 0.31, "r²SCAN+rVV10": 0.36, "optB88-vdW": 0.35, "RPBE": 0.38}, {"member": "ZrSi₂(021)", "rev-vdW-DF2": 0.49, "r²SCAN+rVV10": 0.64, "RPBE": 0.52}, {"member": "hexagonal MoSi₂(10-11)", "rev-vdW-DF2": 0.6, "r²SCAN+rVV10": 0.7, "optB88-vdW": 0.62, "RPBE": 0.63}, {"member": "tetragonal MoSi₂(110)", "rev-vdW-DF2": 0.19, "r²SCAN+rVV10": 0.3, "optB88-vdW": 0.2, "RPBE": 0.26}, {"member": "tetragonal MoSi₂(112)", "note": "The saddle's mode hardly changes the reacting Si–H distance, so it's mainly another motion, such as a turn, a slide or an approach to the slab. SiH* moves distant atoms of the slab by up to 0.42 Å, so its energy may include a change of the face itself.", "rev-vdW-DF2": 0.44, "r²SCAN+rVV10": 0.53, "optB88-vdW": 0.46, "RPBE": 0.44}, {"member": "tetragonal WSi₂(112)", "rev-vdW-DF2": 0.31, "r²SCAN+rVV10": 0.47, "optB88-vdW": 0.35, "RPBE": 0.28}, {"member": "δ-Ni₂Si(100)", "note": "Si* moves an atom of the slab by 0.76 Å, so it doesn't simply lie on the face as that was cut.", "rev-vdW-DF2": 0.22, "r²SCAN+rVV10": 0.29, "optB88-vdW": 0.29, "RPBE": 0.37}]}]}